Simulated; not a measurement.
{"step": "H2* + Br* → HBr* + H*", "face": "Al₃Ta(110)", "about": "Part of a network of reactions for the thermal atomic layer deposition of Al3Ta on itself. The slab was cut from the crystal at rev-vdW-DF2's lattice (a = 3.846, c = 8.550 Å), and is 8.1 Å thick, with its lowest 57% of atoms held and Al outermost. In rev-vdW-DF2 it had the lowest surface energy of 23 endings of 9 low-index faces that aren't polar, each in its smallest cell, at chemical potentials midway between those of the film's equilibria with its two neighbouring solids. In rev-vdW-DF2's tests of this slab with Cl, CO and an adatom, a finer k-mesh than the energies' moved an energy of adsorption by up to 0.01 eV (0.7%), a wider cell (where the site was the same) by 0.01 eV (0.6%), and more held layers by 0.04 eV (2.3%), where the percentages are of those energies' mean size.", "method": "Plane-wave PAW DFT in our DFT code. rev-vdW-DF2 made the structures and vibrations, from starts that learned potentials proposed, and r²SCAN+rVV10, optB88-vdW and RPBE are single points on those structures. optB88-vdW is close kin to rev-vdW-DF2, so their agreement shows little, and RPBE has no dispersion, so it binds large fragments too weakly. A star marks what is adsorbed. Each fragment is alone in its cell on a clean face, where a film that grows is crowded and rough. Energies are electronic, with no zero-point energy unless they say so. The slab is Al66Ta18, with its lowest 48 atoms held, in a cell of 1.40 nm² by 25 Å, with a dipole correction. Its k-mesh is 2×2 shifted for structures and 3×3 for energies, which are extrapolated from a Gaussian smearing of 0.2 eV. Each energy had a search for lower electronic states. rev-vdW-DF2's also tested for a magnet, and the other methods have spin only where it found one. Wavenumbers are with the slab held still, so by the reduced mass the stretch of a bond to one of its atoms is too low, by up to about half where that atom is much the lighter. Reactants and products are each at their lowest found, and apart, from runs that aren't among those timed here. For a metal complex that any cycle doses, a whole silane, H2, O2, O3 and N2O, that is only among the forms in which it lands from the gas. Atoms count as bonded within 1.22 times the sum of their covalent radii plus 0.1 Å, and hollows of different stacking aren't told apart.", "search": "The learned potential PET-MAD began 18 scans and 40 guesses with the bonds half made, and refined the lowest, which it also tried at 24 other places. Another learned potential climbed from 32 copies of the lowest tops. DFT tried 4 of the lowest paths, and a lower one may exist. Moves between sites and conformers are taken to be faster than the step. One calculator jumped between all these structures, which is the likely cause of any warning on its trajectory's energy.", "known_errors": ["Against 15 barriers of small molecules on Ru, Rh, Ir and NiAl, derived from measurements (three are those of functionals that match molecular beams, one of them RPBE), the mean absolute error was 0.41 eV (46% of the mean size) in rev-vdW-DF2, 0.50 (55%) in r²SCAN+rVV10, 0.35 (39%) in optB88-vdW and 0.16 (18%) in RPBE. On average rev-vdW-DF2 put the 7 from the gas 0.56 eV (77%) too low, the 5 splittings on the surface 0.29 eV (31%) too low and the 3 recombinations 0.28 eV (22%) too high. In rev-vdW-DF2, 29 differences between them of over 0.2 eV (0.87 on average) were 58% off, and 86% had the right sign. So rev-vdW-DF2 missed our pass mark (0.2 eV and 25%, with differences under 50% off and 85% right in sign). RPBE met it. Trends between faces are barely tested. No measured case had a halogen, a precursor or a large ligand, or was on Mo or a silicide.", "A random 162 steps were searched again on PET-MAD alone, about three times as hard and from another seed. In rev-vdW-DF2 its top was over 0.1 eV lower (about 14% of a typical barrier) in 24, and that much higher in 11. Only 10 of the lower ones were converged saddles that lead to the products, and those were at most 0.5 eV lower.", "As a test of the program alone, VASP made r²SCAN+rVV10 single points on the same structures for 1099 steps of smaller fragments without spin. Its barriers differed from our DFT code's by a mean 0.004 eV (0.6% of their mean size), and by at most 0.03."], "outcome": "The top is a saddle that was converged on DFT's forces, with a negative curvature along its mode. DFT relaxations from its two sides gave the structures before and after it. Those could stop at 0.05 eV/Å, so either may be a shelf and no true minimum.", "top_above_the_reactants_eV": {"rev-vdW-DF2": 1.58, "r²SCAN+rVV10": 1.6, "optB88-vdW": 1.63, "RPBE": 1.6, "range": "0.05 eV, 3% of their mean size (0.05 eV without RPBE)"}, "reaction_energy_eV": {"rev-vdW-DF2": 1.54, "r²SCAN+rVV10": 1.58, "optB88-vdW": 1.59, "RPBE": 1.55, "range": "0.05 eV, 3% of their mean size (0.05 eV without RPBE)", "signs": "agree"}, "rates": {"about": "By transition-state theory, at kT/h over the highest in free energy of the top and the two sides, with no tunnelling, diffusion or count of equivalent paths. Where two fragments meet, a constant is per site, and is to be multiplied by both coverages. The adsorbate's atoms vibrate harmonically on a rigid slab, with imaginary modes and those under 50 cm⁻¹ raised to that, which understates the entropy of what is loosely bound.", "°C": [200, 300, 400], "forward": {"rev-vdW-DF2_zero_point_change_to_the_top_eV": 0.0, "rev-vdW-DF2_prefactor_over_the_top_at_300_°C_per_s": "6.6e+10", "log10_rate_constant_per_s": {"rev-vdW-DF2": [-5.8, -3.1, -1.1], "r²SCAN+rVV10": [-6.1, -3.3, -1.3], "optB88-vdW": [-6.4, -3.5, -1.5], "RPBE": [-6.1, -3.3, -1.3], "range": [0.6, 0.4, 0.4], "range_without_RPBE": [0.6, 0.4, 0.4]}}, "backward": {"rev-vdW-DF2_zero_point_change_to_the_top_eV": 0.0, "rev-vdW-DF2_prefactor_over_the_top_at_300_°C_per_s": "3.9e+12", "log10_rate_constant_per_s": {"rev-vdW-DF2": [12.2, 12.3, 12.4], "r²SCAN+rVV10": [12.3, 12.4, 12.4], "optB88-vdW": [12.2, 12.3, 12.3], "RPBE": [12.0, 12.2, 12.2], "range": [0.3, 0.2, 0.2], "range_without_RPBE": [0.1, 0.1, 0.1]}}}, "in_rev-vdW-DF2": {"apart": {"H2*": "no bond to the slab", "Br*": "Br to 2 Al", "HBr*": "no bond to the slab", "H*": "H to 2 Al"}, "along_the_path": {"before": {"eV_against_the_top_on_the_structures_mesh": -1.55, "parting_H1–H2_Å": 0.75, "forming_H2–Br3_Å": 3.52, "bonded": "Br to 2 Al"}, "top": {"eV_against_the_top_on_the_structures_mesh": 0.0, "parting_H1–H2_Å": 2.36, "forming_H2–Br3_Å": 1.46, "bonded": "H to 2 Al"}, "after": {"eV_against_the_top_on_the_structures_mesh": -0.01, "parting_H1–H2_Å": 2.87, "forming_H2–Br3_Å": 1.48, "bonded": "H to 2 Al"}}, "at_the_top": {"bonds_to_the_slab_Å": {"H1–Al(s)": [1.8, 1.83]}, "own_bonds_Å": {"H2–Br3": 1.46}, "bader_charge_e": -0.92, "bader_charges_e": {"H1": -0.85, "H2": 0.13, "Br3": -0.2}, "work_function_eV": {"clean": 4.01, "with_it": 4.12}, "largest_move_of_a_slab_atom_Å": 0.09, "wavenumbers_cm-1": "106i 27 32 48 274 495 805 1108 2190", "structure_Å": "H1 0.00 0.00 1.21; H2 -1.44 1.68 2.04; Br3 -1.21 2.68 3.08; Al(s) -1.32 -0.41 0.06; Al(s) 1.36 -0.40 0.06"}}, "run_times": ["a search for a fragment's poses with the learned potential PET-MAD (86 atoms): 102 s on 16 vCPUs (AMD EPYC).", "a search for a step's saddles with the learned potential PET-MAD (87 atoms): 2,191 s on 16 vCPUs (AMD EPYC).", "rev-vdW-DF2 search for a saddle and its ends in our DFT code, with the learned potential PET-MAD choosing the steps, 2 runs (87 atoms): 958 to 1,995 s each on 16 vCPUs (Intel Xeon).", "rev-vdW-DF2 relaxation of a slab in our DFT code (84 atoms): 35 s on 16 vCPUs (AMD EPYC).", "rev-vdW-DF2 single point on a slab in our DFT code, with a search for lower electronic states, 3 runs (84 to 87 atoms): 18 to 240 s each on 16 vCPUs (AMD EPYC).", "r²SCAN+rVV10 single point on a slab in our DFT code, with a search for lower electronic states, 2 runs (84 to 87 atoms): 126 to 211 s each on 16 vCPUs (AMD EPYC).", "optB88-vdW single point on a slab in our DFT code, with a search for lower electronic states, 2 runs (84 to 87 atoms): 29 to 56 s each on 16 vCPUs (AMD EPYC, Intel Xeon).", "RPBE single point on a slab in our DFT code, with a search for lower electronic states, 2 runs (84 to 87 atoms): 28 to 124 s each on 16 vCPUs (AMD EPYC, Intel Xeon).", "searches for saddles and their ends with a learned potential, and not DFT (87 atoms): 21 s on one shared H100.", "rev-vdW-DF2 force constants of an adsorbate by finite differences in our DFT code (87 atoms): 268 s on 16 vCPUs (Intel Xeon)."]}